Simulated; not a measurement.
{"formula": "K2PbNpO6", "space_group": "Fm-3m", "property": "magnetic ordering temperature, exchange couplings and magnons", "method": {"name": "r²SCAN fit to collinear orders' energies, with a classical Monte Carlo", "program": "The DFT code and UppASD 6.0.2", "known_error": "Our tests had too few crystals with such spins to give its error."}, "notes": ["The couplings are from the energies of collinear orders, with the relaxed crystal held. 10 runs were made, in cells of up to 40 atoms. The k-meshes have 16 to 36 points.", "The Curie–Weiss temperature is much rougher than an ordering temperature, and can have the wrong sign where couplings compete.", "With the same couplings, quantum spins S would have mean-field and Curie–Weiss temperatures (S + 1)/S times as large as these classical ones.", "The remaining notes are on the crystal's structure and ground state.", "A partly filled 5f shell has several states in r²SCAN, and a calculation can end in one that is up to 0.1 eV per atom above the lowest, with another gap and another ranking of the magnetic orders.", "The ground state's moments on neptunium are the spins alone, without the orbital moments that spin–orbit coupling brings. The real moments on neptunium, and their order, may be quite different, or they may vanish.", "r²SCAN puts the filled 5f levels of neptunium too high and the empty ones too low, so the real gap may be much wider than r²SCAN's, as it was by 1.5 to 2 eV in our tests of three dioxides.", "With spin–orbit coupling a gap in r²SCAN is usually too narrow, so it needn't be nearer the real one than the gap without.", "r²SCAN can choose the wrong magnetic order, or give one to a crystal that really has none."], "caution": "Some of these results are doubtful; see the notes after them.", "values": {"neel_temperature_K": null}, "structure": {"cell": {"a": 8.445}, "sites": [["K", "8c", 0.25, 0.25, 0.25], ["Pb", "4a", 0, 0, 0], ["Np", "4b", 0.5, 0.5, 0.5], ["O", "24e", 0.2569, 0, 0]], "relaxed_in": "r²SCAN", "starting_structure": "a calculated one from the Alexandria database"}, "ground_state": {"method": "r²SCAN", "program": "dft", "energy_above_hull_meV_per_atom": 4, "magnetic_order": "antiferromagnetic"}, "notes_on_the_results": {"notes": ["Because of the f moments of Np, none of the figures below is given as a value.", "They are fitted to E = −Σ J e·e over pairs of unit vectors, so a positive J favours parallel spins. There are 2 couplings, out to 8.4 Å, which take in those of longer bonds. The fit misses the energies by 0.01 meV per spin, where those energies span 7.9 meV per spin. The spins are Np 1.0 μB, by the orders' net moments. Spin–orbit coupling is left out, and the functional describes the f moments of Np badly, so what follows may be far from the truth.", "The chief couplings in meV, each with the first atom's number of such neighbours and how their spins lie: Np–Np −0.99 (12 at 5.97 Å, 67% opposed), +0.17 (6 at 8.44 Å, parallel).", "All of one atom's couplings add up to: Np +4.95 meV. In such a sum each counts as positive where it favours this order. In the model, parallel spins lie 7.9 meV per spin above this order, with the structure held.", "In the model this order is stable against every small turn, so no spiral, canting or other order lies lower.", "In a classical Monte Carlo (UppASD) it orders at 9.5 K, against 19 K in mean field. Couplings that oppose this order cancel 44% of those that favour it. The Monte Carlo's figure is sensitive to errors in that share. The Curie–Weiss temperature is −42 K for these classical spins.", "Magnons, by UppASD's linear spin-wave theory without anisotropy: their band is 17 meV wide, and long waves travel at 11 km/s in the fastest direction and 4.2 in the slowest."]}, "run_times": {"this_property": ["r²SCAN single point, 6 runs (spin-polarised): from 27 s (20 atoms, 36 k-points) to 3.0 min (40 atoms, 16 k-points) on 4 vCPUs (Intel Xeon), summing to 8.8 min.", "r²SCAN single point, 4 runs (40 atoms, 16 k-points, spin-polarised): 46 to 64 s each on 16 vCPUs (Intel Xeon), summing to 3.6 min.", "UppASD, classical Heisenberg Monte Carlo temperature scan with the model's ground state and spin waves (2 spins and 18 couplings per cell, supercells of some thousands of spins): 24 s on 16 vCPUs (AMD EPYC).", "Together these used 98 vCPU-minutes."]}}